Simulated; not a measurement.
{"material": "amorphous Hf₆₃Si₂₀La₁₇ oxide", "family": "amorphous high-κ oxides", "design": {"base": "Hf", "second": "La", "second_percent": 17, "third": "Si", "third_percent": 20, "fourth": null, "fourth_percent": 0, "nitrogen": 0}, "nominal_atomic_percent": {"Hf": 21.61, "La": 5.83, "O": 65.69, "Si": 6.86}, "method": "One cell of this glass, which learned potentials quenched from the melt and DFT then relaxed. One cell's values scatter about the glass's. Springs kept the hot anions from pairing. So fast a quench leaves more disorder than a real glass has, and the composition may really crystallise or unmix. VASP then calculated the cells in r²SCAN+rVV10 at one k-point, without spin. A cell counts as relaxed if no force is over 0.15 eV/Å. A learned potential proposes how the ions follow a strain or a field, and directions in which it slides are pinned. That can leave one cell's modulus a fifth too high. The moduli are Voigt's averages, an upper bound. Neighbours are counted within 1.32 times the cation's usual distance to its three nearest anions, and their means are over the cations. The mean bond length averages each kind of bond's median. The formation energy is from the elements' crystals and molecules, whose runs had their own cutoff and k-meshes, with no correction. The electrons' responses are plain r²SCAN's. The spectrum is of independent electrons on a finer mesh, with the empty bands raised by HSE06's shift. Tauc's line is fitted where α is 30,000 to 200,000 per cm, and no gap is given where it ends well below the cells' lowest transitions. The index is at 633 nm, from ε∞ in a finite field, with that spectrum's dispersion.", "check_against_measurements": {"summary": "Against measurements on dense films and bulk glasses of oxides and oxynitrides, this method's mean error, and its root-mean-square error in a change, were: density 1% low and 5% (45 cases); Young's modulus 18% low and 21% (29 cases); index 1% high and 3% (34 cases); dielectric constant κ 3% low and 37% (76 cases); Tauc gap 13% low and 23% (31 cases, and 1 with no value). Over amorphous materials of all sorts, they were 1% high and 2% for 50 bond lengths, and 1% high and 13% for 53 coordination numbers. No formation energy or thermal conductivity was compared.", "properties": {"density": {"bar": "met", "least_change_taken_as_resolved": "12%"}, "Young's modulus": {"bar": "missed, with an error in a change of 21% (23% among films), against a bar of 11% and 64% for predicting no change", "least_change_taken_as_resolved": "26%"}, "refractive index": {"bar": "missed, with an error in a change of 4.1% among films, against a bar of 3.5% and 19% for predicting no change", "least_change_taken_as_resolved": "7%"}, "dielectric constant κ": {"bar": "missed, with an error in a change of 37% (45% among films), against a bar of 15% and 90% for predicting no change", "least_change_taken_as_resolved": "57%"}, "Tauc gap": {"bar": "missed, with an error in a change of 23%, against a bar of 9% and 39% for predicting no change", "least_change_taken_as_resolved": "26%"}, "mean bond length": {"bar": "missed, with an error in a change of 2.7% among films, against a bar of 2% and 22% for predicting no change", "least_change_taken_as_resolved": "4%"}, "mean coordination number": {"bar": "missed, with an error in a change of 13% (15% among films), against a bar of 10% and 69% for predicting no change", "least_change_taken_as_resolved": "17%"}}}, "atoms_in_the_cell": {"Hf": 22, "La": 6, "O": 67, "Si": 7}, "density_g_per_cm3": 7.67, "youngs_modulus_gpa": 146.373, "mean_coordination": 6.143, "mean_bond_length_angstrom": 2.14, "formation_energy_ev_per_atom": -3.631, "static_dielectric_constant": 15.685, "refractive_index": 1.989, "tauc_gap_ev": 5.913, "bulk_modulus_gpa": 132.019, "shear_modulus_gpa": 55.646, "electronic_dielectric_constant": 3.859, "hse06_gap_between_levels_at_gamma_ev": 5.615, "failures": [], "structure_from_the_learned_potential": {"cubic_cell_side_angstrom": 10.953, "positions_angstrom": {"Hf": [[8.209, 3.59, 5.125], [1.788, 5.968, 4.057], [6.924, 9.043, 2.169], [10.17, 6.758, 6.396], [3.856, 10.236, 0.079], [1.71, 9.095, 8.59], [6.725, 2.056, 10.824], [6.729, 8.304, 5.493], [7.231, 9.602, 8.888], [10.02, 9.667, 0.372], [6.311, 5.266, 7.758], [1.385, 10.819, 2.803], [3.092, 0.945, 5.597], [8.333, 6.745, 10.278], [9.729, 1.959, 0.629], [3.912, 8.624, 3.368], [4.373, 2.198, 2.178], [1.374, 3.344, 1.766], [9.801, 5.352, 2.192], [5.163, 7.464, 10.182], [4.395, 4.29, 10.533], [9.134, 3.783, 8.294]], "La": [[1.757, 7.256, 0.66], [2.7, 5.322, 7.473], [1.745, 1.965, 8.83], [10.351, 10.131, 5.936], [6.316, 5.586, 2.41], [5.9, 1.625, 7.462]], "O": [[8.219, 5.579, 1.033], [5.759, 3.277, 9.425], [5.115, 0.527, 5.477], [10.603, 6.762, 3.896], [6.861, 0.637, 9.381], [2.47, 10.073, 6.534], [8.266, 10.033, 1.242], [6.504, 6.478, 6.263], [9.997, 2.674, 5.093], [7.399, 1.642, 5.118], [9.826, 6.622, 8.446], [6.798, 7.416, 8.944], [0.734, 2.583, 0.046], [8.795, 8.722, 9.96], [10.468, 8.007, 1.614], [3.308, 8.323, 10.194], [3.642, 1.466, 7.424], [1.607, 2.649, 6.342], [0.111, 4.383, 8.684], [2.359, 9.588, 1.537], [10.81, 9.467, 3.706], [1.018, 1.026, 4.588], [2.868, 3.894, 9.374], [4.727, 5.796, 8.94], [6.52, 9.481, 7.073], [7.944, 1.742, 1.365], [4.625, 6.048, 0.557], [0.584, 8.905, 10.213], [3.527, 5.216, 4.812], [3.061, 7.809, 7.473], [2.371, 1.559, 2.205], [6.047, 4.125, 4.355], [9.225, 4.923, 6.426], [9.974, 1.977, 7.942], [0.975, 5.816, 5.943], [1.21, 3.699, 3.915], [9.806, 0.417, 10.126], [0.992, 5.409, 2.098], [8.419, 7.956, 3.155], [8.474, 4.857, 3.595], [3.886, 2.643, 4.398], [0.411, 10.837, 8.084], [5.782, 1.119, 3.003], [10.383, 5.978, 10.807], [0.335, 8.387, 7.065], [3.071, 10.455, 3.95], [5.51, 9.516, 10.037], [10.779, 0.314, 1.538], [4.813, 4.054, 6.689], [7.385, 3.497, 7.107], [1.492, 6.572, 9.203], [5.824, 7.681, 3.506], [4.689, 1.155, 0.434], [8.6, 2.847, 10.085], [10.198, 3.444, 1.955], [2.279, 7.929, 4.835], [4.57, 8.667, 5.399], [8.802, 10.564, 7.767], [4.945, 9.461, 1.785], [5.706, 3.463, 1.159], [6.959, 10.06, 4.149], [7.818, 5.134, 9.134], [2.623, 10.759, 9.55], [2.98, 7.012, 2.67], [3.246, 3.822, 1.308], [8.851, 8.182, 5.787], [6.78, 7.584, 0.635]], "Si": [[4.587, 3.997, 5.055], [0.652, 2.623, 5.019], [3.089, 8.616, 6.078], [6.355, 0.617, 4.408], [9.909, 0.483, 8.53], [10.02, 8.141, 3.19], [0.048, 5.886, 9.308]]}}, "structure_relaxed_by_dft": {"cubic_cell_side_angstrom": 10.929, "positions_angstrom": {"Hf": [[8.18, 3.593, 5.106], [1.782, 5.947, 4.046], [6.903, 9.021, 2.156], [10.143, 6.746, 6.351], [3.84, 10.212, 0.081], [1.707, 9.049, 8.581], [6.725, 2.069, 10.794], [6.704, 8.279, 5.474], [7.215, 9.573, 8.868], [10.008, 9.647, 0.387], [6.295, 5.229, 7.753], [1.381, 10.804, 2.807], [3.095, 0.939, 5.591], [8.327, 6.736, 10.242], [9.709, 1.962, 0.638], [3.893, 8.605, 3.353], [4.356, 2.199, 2.168], [1.367, 3.344, 1.764], [9.781, 5.362, 2.176], [5.15, 7.45, 10.154], [4.384, 4.29, 10.505], [9.126, 3.779, 8.273]], "La": [[1.754, 7.231, 0.662], [2.682, 5.271, 7.446], [1.733, 1.941, 8.809], [10.328, 10.115, 5.927], [6.318, 5.582, 2.398], [5.907, 1.587, 7.442]], "O": [[8.206, 5.559, 1.007], [5.758, 3.282, 9.384], [5.108, 0.529, 5.451], [10.573, 6.755, 3.92], [6.856, 0.626, 9.383], [2.449, 10.048, 6.524], [8.258, 10.015, 1.26], [6.487, 6.453, 6.254], [9.977, 2.681, 5.114], [7.397, 1.637, 5.083], [9.791, 6.616, 8.419], [6.79, 7.403, 8.92], [0.731, 2.583, 0.04], [8.781, 8.714, 9.945], [10.428, 7.961, 1.618], [3.293, 8.303, 10.167], [3.649, 1.44, 7.421], [1.624, 2.662, 6.344], [0.134, 4.394, 8.633], [2.35, 9.557, 1.55], [10.766, 9.457, 3.691], [1.012, 1.032, 4.588], [2.858, 3.872, 9.355], [4.714, 5.779, 8.925], [6.498, 9.468, 7.051], [7.923, 1.735, 1.372], [4.609, 6.048, 0.562], [0.579, 8.879, 10.205], [3.519, 5.207, 4.814], [3.068, 7.776, 7.454], [2.355, 1.565, 2.21], [6.042, 4.117, 4.341], [9.186, 4.929, 6.406], [9.988, 1.98, 7.954], [0.971, 5.789, 5.932], [1.213, 3.695, 3.911], [9.779, 0.41, 10.116], [0.982, 5.405, 2.101], [8.374, 7.901, 3.139], [8.464, 4.856, 3.579], [3.878, 2.637, 4.382], [0.401, 10.785, 8.078], [5.76, 1.101, 2.973], [10.38, 5.964, 10.777], [0.334, 8.352, 7.037], [3.064, 10.441, 3.947], [5.491, 9.5, 10.01], [10.762, 0.323, 1.538], [4.81, 4.022, 6.678], [7.387, 3.471, 7.095], [1.493, 6.593, 9.16], [5.798, 7.661, 3.497], [4.664, 1.153, 0.429], [8.588, 2.844, 10.064], [10.177, 3.445, 1.953], [2.266, 7.91, 4.82], [4.556, 8.662, 5.381], [8.761, 10.565, 7.748], [4.927, 9.43, 1.767], [5.688, 3.462, 1.15], [6.945, 10.026, 4.134], [7.806, 5.119, 9.117], [2.602, 10.729, 9.535], [2.976, 6.98, 2.666], [3.233, 3.828, 1.293], [8.826, 8.182, 5.755], [6.769, 7.574, 0.627]], "Si": [[4.58, 3.986, 5.044], [0.656, 2.63, 5.029], [3.077, 8.595, 6.065], [6.345, 0.612, 4.379], [9.884, 0.479, 8.522], [9.977, 8.119, 3.195], [0.055, 5.891, 9.27]]}}, "run_times": ["melt and quench on the learned potential PET-MAD-S 1.6 (with VASP's single points, to correct its pressure), 6 runs (102 atoms): 9,183 to 26,811 s each on 4 vCPUs (AMD EPYC).", "r²SCAN+rVV10 relaxation in VASP, 6 runs (102 atoms): 401 to 1,119 s each on 16 vCPUs (AMD EPYC, Intel Xeon).", "r²SCAN response to a field in VASP, 4 runs (102 atoms): 1,746 to 4,422 s each on 16 vCPUs (AMD EPYC, Intel Xeon).", "r²SCAN+rVV10 force constants in VASP, 4 runs (102 atoms): 699 to 1,296 s each on 16 vCPUs (AMD EPYC, Intel Xeon).", "r²SCAN+rVV10 elastic constants in VASP, 6 runs (102 atoms): 1,712 to 2,315 s each on 16 vCPUs (AMD EPYC, Intel Xeon).", "HSE06 levels in VASP, 4 runs (102 atoms): 267 to 445 s each on 16 vCPUs (AMD EPYC).", "r²SCAN optical spectrum in VASP, 4 runs (102 atoms): 586 to 1,234 s each on 16 vCPUs (AMD EPYC, Intel Xeon)."]}